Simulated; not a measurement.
{"formula": "FeS2", "space_group": "Pa-3", "property": "sound speeds, the Debye temperature, and rough estimates of the thermal conductivity", "method": {"name": "Christoffel's equation for sound, starting from the crystal as relaxed in r²SCAN+D4", "program": "dft", "run_in": "r²SCAN+D4", "by_quantity": ["Debye temperature, longitudinal speed of sound, transverse speed of sound: r²SCAN+D4, from the elastic constants"], "in_general": "The elastic constants, from strained cells in the ground state's own method, give the speeds and the Debye temperature. Cahill's model gives the conductivity of a glass, and Slack's formula a rough one for the crystal, with no scattering calculated and the anharmonicity guessed from Poisson's ratio. In our test on 51 measured crystals, with r²SCAN's elastic constants, Slack's was typically off by a factor of 2.6, either way. The ground state's own program gives the stresses. Our own scripts fit the elastic constants to them, and apply the published formulas."}, "structure": {"cell": {"a": 5.383}, "sites": [["Fe", "4a", 0, 0, 0], ["S", "8c", 0.3848, 0.3848, 0.3848]], "relaxed_in": "r²SCAN+D4", "starting_structure": "a measured one from the Crystallography Open Database"}, "values": {"longitudinal_sound_speed_of_a_polycrystal_in_km/s": 8.4, "shear_sound_speed_of_a_polycrystal_in_km/s": 5.41, "Debye_mean_of_the_sound_speeds_in_km/s": 5.9, "highest_sound_speed_in_any_direction_in_km/s": 9.08, "lowest_sound_speed_in_any_direction_in_km/s": 4.94, "acoustic_impedance_of_a_polycrystal_in_MRayl": 42.9, "Debye_temperature_from_the_elastic_constants_in_K": 748, "least_lattice_thermal_conductivity_at_300_K_by_Cahill's_model_in_W/(m_K)": 1.42, "lattice_thermal_conductivity_at_300_K_by_Slack's_formula_in_W/(m_K)": 69.5}, "notes_on_the_results": {"notes": ["Sound, from the elastic constants by the DFT code's r²SCAN+D4: in a polycrystal 8.40 km/s lengthwise and 5.41 in shear, from a bulk modulus of 161 GPa, a shear modulus of 149 GPa and a density of 5.11 g/cm³. Its acoustic impedance is 42.9 MRayl.", "The three waves' speeds in km/s are 9.08, 4.94 and 4.94 along a. Over all directions they range from 4.94 to 9.08.", "Debye temperature: 748 K, from a mean speed of 5.90 km/s, which is over the single crystal's directions and weights the slowest waves most.", "Cahill's model gives 1.42 W/(m K) at 300 K for the conductivity that its lattice would have as a glass, which is roughly the least that it could have.", "Slack's formula gives 69 W/(m K) at 300 K, for 12 atoms in the primitive cell and a Grüneisen parameter of 1.10, which is only guessed from Poisson's ratio, 0.15. No scattering of phonons was calculated.", "A scan of these strained cells with the program dftd4 found no sharp step in D4."]}, "run_times": {"this_calculation": ["r²SCAN+D4 relaxation in a fixed cell for the elastic constants, 3 runs (12 atoms, 432 k-points): from 3 s (1 step) to 77 s (3 steps) on 16 vCPUs, summing to 2.0 min.", "dftd4, D4 dispersion coefficients under strain (12 atoms): 1 s on 4 vCPUs (AMD EPYC).", "Together these used 32 vCPU-minutes."]}}